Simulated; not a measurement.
{"formula": "BaHgSe2", "space_group": "Pmc2_1", "property": "relaxed structure and ground state", "method": {"name": "r²SCAN", "program": "VASP 6.6.1", "in_general": "The crystal is relaxed with density functional theory in VASP, a plane-wave PAW code, using r²SCAN, a meta-GGA functional, with spin. DFT starts from a learned potential's guess (PET-MAD or PET-OMat) where that lies near the starting structure, and from the starting structure too where the guess goes far. A few collinear magnetic orders are tried wherever a moment survives, and the relaxation keeps the starting symmetry unless such an order lowers it. All this is at 0 K, for perfectly ordered crystals, without zero-point energy, spin–orbit coupling, a Hubbard U or long-range dispersion forces. VASP gives the energies, forces and stresses, and our own optimiser moves the atoms and the cell, with the stress corrected for the finite cutoff."}, "values": {"volume_Å3_per_atom": 31.8, "density_g_per_cm3": 6.47, "formation_energy_eV_per_atom": -1.365, "cohesive_energy_eV_per_atom": 3.25, "band_gap_eV": 1.19, "least_direct_gap_eV": 1.23, "magnetic_order": "none"}, "structure": {"cell": {"a": 4.411, "b": 15.017, "c": 7.681}, "sites": [["Ba", "2a", 0, 0.1005, 0], ["Ba", "2a", 0, 0.3907, 0.3214], ["Hg", "2b", 0.5, 0.1428, 0.5075], ["Hg", "2b", 0.5, 0.3527, 0.8405], ["Se", "2a", 0, 0.2246, 0.619], ["Se", "2b", 0.5, 0.0171, 0.2767], ["Se", "2b", 0.5, 0.261, 0.1083], ["Se", "2b", 0.5, 0.4696, 0.6127]], "relaxed_in": "r²SCAN", "starting_structure": "a measured one from the Crystallography Open Database", "before_relaxation": {"space_group": "Pmc2_1", "cell": {"a": 4.358, "b": 14.881, "c": 7.59}, "sites": [["Ba", "2a", 0, 0.1017, 0], ["Ba", "2a", 0, 0.3917, 0.322], ["Hg", "2b", 0.5, 0.1423, 0.5058], ["Hg", "2b", 0.5, 0.3504, 0.8371], ["Se", "2a", 0, 0.2247, 0.6183], ["Se", "2b", 0.5, 0.0166, 0.2766], ["Se", "2b", 0.5, 0.2608, 0.1106], ["Se", "2b", 0.5, 0.4703, 0.612]]}}, "measured": ["Measured at 153 K: a = 4.358 Å, b = 14.881 Å and c = 7.590 Å (Li et al., Journal of the American Chemical Society, 2016; COD 4125072). The relaxed volume is 3.4% larger. In the measured cell, the relaxed fractional coordinates put every atom within 0.05 Å of its measured place."], "notes_on_the_results": {"notes": ["Relaxed BaHgSe₂: space group Pmc2_1, 16 atoms in the primitive cell, 31.80 Å³ per atom, 6.47 g/cm³", "Neighbours: Ba1 has 7 Se (4 at 3.31, 2 at 3.37 and 1 at 3.47 Å). Ba2 has 7 Se at 3.36 to 3.44 Å. Hg1 has 4 Se (1 at 2.59, 2 at 2.67 and 1 at 3.17 Å) [HgSe₄, with angles of 84, 98, 112 and 124°; 1 more Se at 3.54 Å]. Hg2 has 5 Se (2 at 2.48 and 3 at 3.39 Å, the nearest two 169° apart). Se1 has 4 Hg (2 at 2.67 and 2 at 3.39 Å, the nearest two 112° apart) and 2 Ba at 3.38 and 3.47 Å. Se2 and Se4 have 2 Hg (1 at 2.48 to 2.59 and 1 at 3.17 to 3.39 Å) and 4 Ba at 3.31 to 3.44 Å. Se3 has 1 Hg at 2.48 Å and 4 Ba at 3.37 Å.", "Formation energy: −1.365 eV per atom, from bcc Ba (space group Im-3m), solid Hg (space group R-3m) and trigonal Se (space group P3_121).", "Magnetism: no moments survive from a start with parallel spins.", "Band gap (r²SCAN): 1.19 eV, indirect, from a point near k = (0.06, 0, 0) to the zone-boundary point k = (0, 0.5, 0). At their nearest, the two edges' k-points lie 0.22 Å⁻¹ apart. The least direct gap is 1.23 eV, at the zone-boundary point k = (0, 0.5, 0). Here k is in the reciprocal axes of the conventional cell."]}, "run_times": {"this_calculation": ["VASP, r²SCAN single point (16 atoms, 12 k-points, spin-polarised, light settings): 13 min on 4 vCPUs (AMD EPYC).", "VASP, r²SCAN single point (16 atoms, 48 k-points): 4.0 min on 16 vCPUs (AMD EPYC).", "The learned potential PET-OMat, finite-difference Hessian to precondition DFT's relaxation (16 atoms): 10 s on 4 vCPUs (AMD EPYC).", "VASP, r²SCAN relaxation (16 atoms, 12 k-points, 3 steps): 5.1 min on 16 vCPUs (AMD EPYC).", "VASP, r²SCAN single point with band energies (16 atoms, 24 k-points, bands at 45 k-points): 8.6 min on 16 vCPUs (AMD EPYC).", "Together these used 5.6 vCPU-hours."]}}